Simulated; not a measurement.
{"formula": "C8H15Cl3N2O4", "space_group": "P2_1", "property": "refractive index and optical absorption", "method": {"name": "r²SCAN+rVV10 by independent particles, moved to HSE06's gap, without excitons, local fields, phonons or spin–orbit coupling", "program": "dft", "known_error": "In our tests on three crystals of molecules or rare-gas atoms the refractive index was 6 to 9% too high, partly because their relaxed cells are denser than the measured ones."}, "notes": ["The onsets rest on HSE06's gap, which is too narrow in such crystals, and leave out excitons, which lower a real edge and so take back much of that error, or reverse it. In our two tests, that gap lay 0.3 and 0.4 eV above the measured edge of absorption.", "Coordinates of k are in the reciprocal axes of the conventional cell.", "The remaining notes are on the crystal's structure and ground state.", "In a crystal of molecules, the gap in r²SCAN+rVV10 was typically 35 to 45% narrower than by G₀W₀ in our tests."], "values": {"refractive_index_at_long_wavelengths": 1.64, "electronic_permittivity": 2.68, "refractive_index_at_589_nm": 1.65, "refractive_index_at_589_nm_by_polarisation": {"at 44° from a": 1.62, "along b": 1.65, "at 36° from c": 1.68}, "birefringence_at_long_wavelengths": 0.056, "birefringence_at_589_nm": 0.06, "abbe_number": 58, "onset_of_direct_absorption_at_1_per_μm_eV": 5.94, "onset_above_band_gap_eV": 0.05, "onset_of_direct_absorption_at_10_per_μm_eV": 6.47, "direct_absorption_at_589_nm_per_μm": 0, "efficiency_of_an_ideal_solar_cell_0.5_μm_thick_by_direct_absorption_percent": 0.0}, "structure": {"cell": {"a": 5.613, "b": 8.929, "c": 12.331, "beta": 97.89}, "sites": [["C", "2a", 0.1056, 0, 0.1434], ["C", "2a", 0.1565, 0.8959, 0.6574], ["C", "2a", 0.1839, 0.8935, 0.7822], ["C", "2a", 0.2508, 0.8489, 0.14], ["C", "2a", 0.3573, 0.0078, 0.8388], ["C", "2a", 0.3647, 0.8814, 0.4865], ["C", "2a", 0.387, 0.3718, 0.5515], ["C", "2a", 0.3919, 0.8711, 0.6112], ["H", "2a", 0.0075, 0.9102, 0.8087], ["H", "2a", 0.0255, 0.8096, 0.6269], ["H", "2a", 0.0273, 0.7769, 0.4413], ["H", "2a", 0.0786, 1.0022, 0.6258], ["H", "2a", 0.1026, 0.1822, 0.8135], ["H", "2a", 0.2202, 0.7526, 0.3529], ["H", "2a", 0.2438, 0.7831, 0.813], ["H", "2a", 0.2568, 0.6555, 0.4721], ["H", "2a", 0.2806, 0.9878, 0.4597], ["H", "2a", 0.3079, 0.1901, 0.7286], ["H", "2a", 0.3659, 0.998, 0.9273], ["H", "2a", 0.3868, 0.2376, 0.86], ["H", "2a", 0.4692, 0.762, 0.6371], ["H", "2a", 0.4607, 0.4947, 0.1815], ["H", "2a", 0.4768, 0.4567, 0.3578], ["O", "2a", 0.2087, 0.7473, 0.2051], ["O", "2a", 0.2596, 0.4874, 0.5404], ["O", "2a", 0.3234, 0.2474, 0.5868], ["O", "2a", 0.3937, 0.8463, 0.0722], ["N", "2a", 0.2074, 0.7587, 0.4356], ["N", "2a", 0.282, 0.1636, 0.8078], ["Cl", "2a", 0.0499, 0.509, 0.7406], ["Cl", "2a", 0.1059, 0.5105, 0.9781], ["Cl", "2a", 0.31, 0.1531, 0.1464]], "relaxed_in": "r²SCAN+rVV10", "starting_structure": "a measured one from the Crystallography Open Database"}, "ground_state": {"method": "r²SCAN+rVV10", "program": "dft", "energy_above_hull_meV_per_atom": 216, "magnetic_order": "none"}, "notes_on_the_results": {"notes": ["Every transition is moved up by 1.37 eV, which makes the least direct gap 5.90 eV, as in HSE06. That is also its band gap, to within 0.02 eV.", "The transition across r²SCAN+rVV10's least direct gap, at a point near k = (0.29, 0, −0.44), is forbidden or nearly so: its Kane energy 2|p|²/m is under 0.01 eV. The first transition at that point whose mean Kane energy is 1 eV or more lies 1.93 eV higher.", "Some polarisation reaches 1 per μm at 5.90 eV, and at 6.36 eV all of them do, a spread of 0.46 eV. The first polarisation lies at 28° from c and the last at 36° from a, 90° apart.", "Up to 13 eV, the mean ε₂, smoothed by 0.1 eV, has peaks of 1.7 at 7.9 eV, 1.5 at 8.3 eV and 4.1 at 12.1 eV."]}, "run_times": {"this_property": ["HSE06 single point with band energies (64 atoms, 18 k-points, bands at 9 k-points): 51 s on 32 vCPUs (Intel Xeon).", "r²SCAN+rVV10 single point with independent-particle optics (64 atoms, 30 k-points, 253 bands, k·p interpolation between the k-points): 89 s on 16 vCPUs (Intel Xeon).", "r²SCAN+rVV10 single point with independent-particle optics (64 atoms, 30 k-points, 1 k-point for the optics, 103 empty bands): 51 s on 16 vCPUs (Intel Xeon).", "Together these used 65 vCPU-minutes."]}}